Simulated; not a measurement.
{"formula": "RaU2O7", "space_group": "I4_1/amd", "property": "electric field gradients and quadrupole couplings", "method": {"name": "r²SCAN", "program": "dft", "known_error": "In our tests on 74 crystals, 83 quadrupole couplings of various elements lay typically 10% from the measured ones, and within 25% four times in five, though small ones can be far off."}, "notes": ["The gradients are for atoms at rest. Vzz is the tensor's principal value of largest size. A coupling is the size of eQVzz/h, for the isotope's tabulated quadrupole moment Q (Stone, IAEA, INDC(NDS)-0833, 2021). A site's number counts its element's sites in the structure's order. The gradients are calculated with harder PAW data than usual, which can change the gradients at elements other than U by about a tenth.", "Spin–orbit coupling is left out, which can move the gradients at and beside U. In our tests it moved some heavy elements' by next to nothing, and Bi's in Bi₂Se₃ by over half.", "The remaining notes are on the crystal's structure and ground state.", "Nearly all the compounds of Ra from which the hull is built are copies of like elements' compounds, so a missing competing phase is likelier than usual.", "Where empty 5f levels set the gap, that in r²SCAN can be far narrower than a hybrid functional's, and we haven't tested it against measurement.", "With spin–orbit coupling a gap in r²SCAN is usually too narrow, so it needn't be nearer the real one than the gap without."], "values": {"sites": {"Ra": {"Vzz_1e21_V_per_m2": 4.15, "asymmetry": 0.0}, "U": {"Vzz_1e21_V_per_m2": -86.5, "asymmetry": 0.17, "Vzz_axis": "at 90° to its shortest bond (to O)"}, "O1": {"Vzz_1e21_V_per_m2": 1.35, "asymmetry": 0.0, "isotope": "17O", "quadrupole_coupling_size_MHz": 0.834, "highest_NQR_line_MHz": 0.25}, "O2": {"Vzz_1e21_V_per_m2": -3.38, "asymmetry": 0.02, "isotope": "17O", "quadrupole_coupling_size_MHz": 2.09, "highest_NQR_line_MHz": 0.628}, "O3": {"Vzz_1e21_V_per_m2": -1.69, "asymmetry": 0.69, "isotope": "17O", "quadrupole_coupling_size_MHz": 1.05, "highest_NQR_line_MHz": 0.291}}}, "structure": {"origin_choice": 2, "cell": {"a": 7.221, "c": 12.074}, "sites": [["Ra", "4a", 0, 0.75, 0.125], ["U", "8d", 0, 0, 0.5], ["O", "4b", 0, 0.25, 0.375], ["O", "8e", 0, 0.25, 0.155], ["O", "16f", 0.2414, 0, 0]], "relaxed_in": "r²SCAN", "starting_structure": "a guess, made by putting other elements into another crystal's structure, with its cell estimated from like compounds, by learned potentials and a fit to DFT's volumes"}, "ground_state": {"method": "r²SCAN", "program": "dft", "energy_above_hull_meV_per_atom": 0, "magnetic_order": "none"}, "run_times": {"this_property": ["r²SCAN single point with electric field gradients (20 atoms, 5×5×5 k-mesh, 800 eV cutoff): 2.3 min on 4 vCPUs (Intel Xeon)."]}}